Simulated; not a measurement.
{"formula": "Fe2VO4", "space_group": "C2/m", "property": "magnetic ground state among collinear orders", "method": {"name": "r²SCAN+U (U = 2.5 eV on Fe and 1 eV on V)", "program": "dft", "known_error": "On oxides and halides with a U in our tests, it told rightly whether a magnet has a net moment or is an antiferromagnet in 158 of 184, missed measured ordered moments by 0.3 μB on average, and gave an order to 10 of 11 that really have none. Its competing phases and elements may have used one too. Put on one zero, their energies agreed within 0.13 meV per atom in nine of ten, but about one magnetic run in fifty ended in another state."}, "notes": ["The moments are spins alone, and a site's is that within a sphere whose radius is about 0.4 of its atom's shortest bond.", "A label such as Fe2 counts that element's sites, in the structure's order.", "In our tests on oxides, the gap in r²SCAN with a U missed measured ones by 0.5 eV on average, and was about as often too wide as too narrow.", "With a U, an order of the d orbitals can distort a crystal far more than it really does."], "caution": "Some of these results are doubtful; see the notes after them.", "structure": {"cell": {"a": 10.374, "b": 5.963, "c": 5.896, "beta": 124.36}, "sites": [["Fe", "2a", 0, 0, 0], ["Fe", "2c", 0, 0, 0.5], ["Fe", "4i", 0.3829, 0, 0.6314], ["V", "4e", 0.25, 0.25, 0], ["O", "4i", 0.2514, 0, 0.2387], ["O", "4i", 0.252, 0, 0.7732], ["O", "8j", 0.0146, 0.246, 0.7644]], "relaxed_in": "r²SCAN+U (U = 2.5 eV on Fe and 1 eV on V)", "starting_structure": "a calculated one from the Materials Project"}, "values": {"magnetic_order": "ferrimagnetic", "kind_of_order_is_decided_in_this_method": true, "net_moment_μB_per_formula_unit": 1.0, "magnetisation_T": 0.15, "site_moments_μB": {"Fe2": 3.39, "Fe1": 3.39, "Fe3": -3.71, "V": 1.46, "O3": -0.07, "O2": -0.08, "O1": -0.09}, "list_of_orders": [{"order": "the ground state's order (spins opposed in none of the Fe1–Fe2 pairs at 2.98 Å, none of the Fe1–V pairs at 3.00 Å, all of the Fe3–V pairs at 3.49 Å and all of the Fe2–Fe3 pairs at 3.56 Å)", "energy_meV_per_magnetic_atom": -135}, {"order": "spins opposed in none of the Fe1–Fe2 pairs at 2.98 Å, half of the Fe1–V pairs at 3.00 Å, half of the Fe3–V pairs at 3.49 Å and all of the Fe2–Fe3 pairs at 3.56 Å", "energy_meV_per_magnetic_atom": -119}, {"order": "spins opposed in all of the Fe1–Fe2 pairs at 2.98 Å, none of the Fe1–V pairs at 3.00 Å, all of the Fe3–V pairs at 3.49 Å and none of the Fe2–Fe3 pairs at 3.56 Å", "energy_meV_per_magnetic_atom": -113}, {"order": "Fe opposed to V (spins opposed in none of the Fe1–Fe2 pairs at 2.98 Å, all of the Fe1–V pairs at 3.00 Å, all of the Fe3–V pairs at 3.49 Å and none of the Fe2–Fe3 pairs at 3.56 Å)", "energy_meV_per_magnetic_atom": -83}, {"order": "parallel spins", "energy_meV_per_magnetic_atom": 0}]}, "measured": ["Measured on Fe2VO4 (spinel, Fd-3m): saturation moment per atom 0.103 μB (4.2 K).", "Measured on Fe2VO4 (spinel, Fd-3m): saturation moment per atom 0.109 μB (4 K).", "Measured on Fe2VO4 (spinel, Fd-3m): saturation moment per atom 0.103 μB (4.2 K, at 11 kG, vibrating coil magnetometer).", "Measured on Fe2VO4 (spinel, Fd-3m): saturation moment per atom 0.103 μB.", "Measured on Fe2VO4 (cubic inverse spinel, Fd-3m): saturation moment per atom 0.1043 μB (powder, 77 K, magnetometry)."], "ground_state": {"method": "r²SCAN+U", "program": "dft", "energy_above_hull_meV_per_atom": 7}, "notes_on_the_results": {"notes": ["By their coarse meshes of k-points, the list's energies can be several meV off.", "The crystal's structure is within 0.1 Å of space group Imma.", "The crystal's relaxation began in space group Imma with 14 atoms in the primitive cell, and didn't keep that symmetry.", "Spins are parallel out to 3.00 Å, and opposed in all of the Fe2–Fe3 pairs at 3.47 Å and in all of the Fe1–Fe3 pairs at 3.48 Å.", "This is the lowest state found from 23 collinear starts. The list's distances and energies, per Fe or V atom, are from rougher runs with fewer k-points, on the structure relaxed from parallel spins. With the two compared states relaxed and with the full k-points, this state lies 143 meV per Fe or V atom below parallel spins. The list leaves out further states, from −107 up.", "The electrons with a U may settle in several states, and this is the lowest that a search found in this cell. The orbitals with a U have less symmetry than the starting structure, and the atoms were free to follow. A run that starts from free atoms' orbitals, with high parallel spins, ends instead in another insulating state. That lies 4 meV per atom above the lowest state that a search of the orbitals finds, with both on a starting guess that a learned potential had relaxed and DFT hadn't."]}}